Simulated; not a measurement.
{"formula": "TiRe", "space_group": "Pm-3m", "property": "dilute substitutional solute", "of": {"solute": "As"}, "method": {"name": "r²SCAN supercell, relaxed in a fixed cell and corrected for its strain", "program": "dft", "known_error": "In pure non-magnetic metals, plain r²SCAN missed 22 measured heats of solution by 0.13 eV on average and up to 0.5, 32 changes of volume by 0.6 Å³ and up to 3.8, with transition metals' the worst, and 18 bindings with a vacancy by 0.07 eV and up to 0.2, and all three heats at saturation were 0.3 to 0.7 eV too high; no compound was checked."}, "notes": ["One atom of As took the place of one of Re or Ti in a supercell of 54 atoms that repeats every 9.3 Å, and the atoms were relaxed in the fixed cell. Each of two unlike sites was calculated.", "The values leave out spin–orbit coupling.", "The remaining notes are on the crystal's structure and ground state.", "A real form can lie above another if it is made at high pressure or temperature. DFT can also misrank two forms, as r²SCAN puts rutile above anatase, and hcp Co above bcc."], "values": {"replaces": "Re", "heat_of_solution_from_its_element_eV": -1.48, "chemical_potential_of_the_replaced_atom_for_that_heat_from_its_element_eV": -0.52, "heat_of_solution_at_saturation_eV": 0.61, "change_of_volume_Å3_per_solute_atom": 1.6, "strongest_binding_with_a_neighbouring_vacancy_that_is_not_rare_at_that_chemical_potential_eV": 0.5, "that_vacancy_is_of": "Re"}, "structure": {"cell": {"a": 3.104}, "sites": [["Ti", "1a", 0, 0, 0], ["Re", "1b", 0.5, 0.5, 0.5]], "relaxed_in": "r²SCAN", "starting_structure": "a measured one from the Crystallography Open Database"}, "ground_state": {"method": "r²SCAN", "program": "dft", "energy_above_hull_meV_per_atom": 49, "magnetic_order": "none"}, "notes_on_the_results": {"notes": ["Its heat of solution on Re is −1.48 eV, counted from black As (space group Cmce, not its usual form), so dissolving it gives off heat. That is for the growth of the host that favours the solute most, with a chemical potential, counted from the element at 0 K, of −0.52 eV for Re, in equilibrium with solid Ti₃Re₄ (structure by analogy) and solid Ti₅Re₄ (structure by analogy). The heat would be 0.85 eV on Ti, in the growth that favours each. At saturation the heat on Re is 0.61 eV, with chemical potentials, counted from the elements at 0 K, of −2.09 eV for As and −0.52 eV for Re, in equilibrium with solid Ti₃Re₄ (structure by analogy), solid Ti₅Re₄ (structure by analogy) and solid Ti₂As from OQMD. That heat depends on how stable solid Ti₃Re₄, solid Ti₅Re₄ and solid Ti₂As really are, for which only a predicted structure was used. The higher the heat at saturation, the less dissolves.", "With the As on Re, relaxing moves the nearest atoms: 8 Ti by 0.03 Å outwards; 6 Re by 0.01 Å outwards. The As stays on the site, and as nearest neighbours has 8 Ti at 2.72 Å and 6 Re at 3.11 Å. By the cell's stress and the host's bulk modulus, each atom of As would swell the crystal by 1.6 Å³, or 11% of a mean atom's volume. This state has no moments, and no run started with one on the solute.", "On Ti the As would change the volume by −0.8 Å³, and has 8 Re at 2.67 Å and 6 Ti at 3.11 Å.", "Its binding energy with a vacancy of Re at 3.10 Å is 0.50 eV, so they attract. There the As, which is on Re, hardly moves towards the empty site or away. With other neighbours it is 0.59 eV for Ti at 2.69 Å. Each is counted from the solute and the vacancy in cells of their own, with every cell corrected for its strain. A lone vacancy takes 2.20 eV on Re and 4.82 eV on Ti, in the growth for which the heat of solution is given. A kind that takes over 0.3 eV more than the cheapest is rare, and its binding doesn't count.", "No site between the atoms was calculated. Each cell was relaxed again after the As, or a lone vacancy's neighbour, had been pushed 0.3 Å off its place, so that no symmetry could hold it. That gained no more than 0.02 eV. A lower form may still have been missed. Zero-point motion and the entropy of vibrations are left out.", "The remaining notes are on the crystal's structure and ground state.", "The crystal lies 49 meV per atom above another structure of this formula, one built by analogy with a form of TiMo, in space group Imma."]}, "run_times": {"this_property": ["Choice of a supercell: 2 s on 16 vCPUs (AMD EPYC).", "r²SCAN single point, 4 runs: from 4 s (2 atoms, 6,912 k-points) to 50 s (53 atoms, 3×3×3 k-mesh, spin-polarised) on 4 vCPUs, summing to 66 s.", "r²SCAN single point, 11 runs: from 21 s (53 atoms, 3×3×3 k-mesh, spin-polarised) to 3.2 min (53 atoms, 256 k-points) on 16 vCPUs (Intel Xeon), summing to 15 min.", "r²SCAN relaxation in a fixed cell, 17 runs (3×3×3 k-mesh): from 14 s (54 atoms, 3 steps) to 5.1 min (53 atoms, 5 steps) on 16 vCPUs (Intel Xeon), summing to 22 min.", "r²SCAN relaxation in a fixed cell (53 atoms, 3×3×3 k-mesh, 4 steps): 38 s on 4 vCPUs (Intel Xeon 6975P-C).", "Together these used 9.9 vCPU-hours.", "Its runs, timed or not, include those on the perfect crystal, but not any shared ones behind its elements' energies and its competing phases."]}}